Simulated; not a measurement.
{"formula": "Dy5Mo2O12", "space_group": "C2", "property": "band gap", "method": {"name": "HSE06, without phonons or spin–orbit coupling", "program": "our DFT code", "known_error": "In our one test on a magnet of a 4d or 5d metal HSE06's gap was about 2 eV wider than the measured one, and in 44 magnetic insulators of 3d metals it missed by 0.7 eV on average."}, "notes": ["Whether the gap is direct is judged in the zone of the magnetic cell, which is twice as large as the crystal's primitive cell and folds its bands.", "Real 4f levels can lie within the gap, and absorb light below it.", "An atomic sphere holds only a third to three quarters of a 4d or 5d ion's spin.", "The remaining notes are on the crystal's structure and ground state.", "Dy is calculated as trivalent, with its 4f electrons held in the core, so their moment and levels are left out. Its PAW file is pslibrary's, regenerated with an added f projector that was set by agreement with VASP.", "The gap in r²SCAN+U may be too narrow, but a U on Mo or W can also open a gap in a crystal that is really a metal.", "r²SCAN+U can choose the wrong magnetic order, or give one to a crystal that really has none.", "With a U, an order of the d orbitals can distort a crystal far more than it really does."], "caution": "Some of these results are doubtful; see the notes after them.", "values": {"band_gap_eV": 1.47, "gap_type": "indirect, but nearly direct", "least_direct_gap_eV": 1.49, "sizes_of_the_largest_moments_within_atomic_spheres_μB": {"Mo": 0.51}}, "structure": {"cell": {"a": 12.243, "b": 5.747, "c": 7.478, "beta": 107.97}, "sites": [["Dy", "2a", 0, 0, 0], ["Dy", "4c", 0.1866, 0.5044, 0.3231], ["Dy", "4c", 0.1951, 0.5001, 0.861], ["Mo", "2b", 0, 0.2391, 0.5], ["Mo", "2b", 0, 0.7944, 0.5], ["O", "4c", 0.0003, 0.5133, 0.6835], ["O", "4c", 0.0005, 0.0146, 0.2972], ["O", "4c", 0.1534, 0.7503, 0.0728], ["O", "4c", 0.1563, 0.2545, 0.0772], ["O", "4c", 0.1592, 0.7504, 0.582], ["O", "4c", 0.1687, 0.2665, 0.5839]], "relaxed_in": "r²SCAN+U (U = 2.7 eV on Mo)", "starting_structure": "a calculated one from the Materials Project"}, "ground_state": {"method": "r²SCAN+U", "program": "our DFT code", "energy_above_hull_meV_per_atom": 0, "band_gap_eV": 1.32, "magnetic_order_without_4f_moments": "antiferromagnetic"}, "notes_on_the_results": {"notes": ["HSE06 can hold up moments and open a false gap in a compound of a 4d or 5d metal that is really a metal, as many ruthenates and molybdates are.", "The remaining notes are on the crystal's structure and ground state.", "The crystal's relaxation began in space group C2/m with 19 atoms in the primitive cell, and didn't keep that symmetry.", "A U works against bonds between atoms of Mo or W, and favours moments in their place: in our tests with r²SCAN, it removed the pairs of MoO₂'s measured structure, and took the real La₂Mo₂O₇ from 9 to 67 meV per atom above the hull. Here such atoms have moments and lie near enough to bond, so those moments, the structure and any gap may be false."]}, "run_times": {"this_property": ["Our DFT code, HSE06 single point with band energies, 2 runs (38 atoms, 18 k-points, bands at 6 k-points, spin-polarised): 16 to 17 min each on 32 vCPUs (AMD EPYC).", "Our DFT code, PBEsol+U single point, 2 runs (38 atoms, 8 k-points, spin-polarised): 58 to 72 s each on 4 vCPUs (AMD EPYC).", "Our DFT code, PBEsol+U search for the lowest filling of the orbitals (38 atoms, 8 k-points, spin-polarised, light settings): 3.8 min on 4 vCPUs (AMD EPYC).", "Together these used 18 vCPU-hours."]}}